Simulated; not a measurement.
{"formula": "C5H16ClN2O4PPd", "space_group": "P-1", "property": "effective masses", "method": {"name": "r²SCAN+rVV10 without spin–orbit coupling or phonons, as the bare bands' conductivity masses, averaged over each edge's carriers at 300 K", "program": "The DFT code and BoltzTraP2 26.3.1"}, "notes": ["A carrier's mass is the harmonic mean over directions.", "The distance to the next band is the least at one k-point, among the states within 0.1 eV of the edge.", "A density-of-states mass gives the effective density of states at 300 K, and can lie under the conductivity mass where a band isn't parabolic.", "Values are capped at 50 mₑ. A heavier mass is only rough, and the interpolation's noise can make it far too light.", "The remaining notes are on the crystal's structure and ground state.", "In a crystal of molecules, the gap in r²SCAN+rVV10 was typically 35 to 45% narrower than by G₀W₀ in our tests."], "values": {"electron_mass_mₑ": 5.7, "electron_masses_by_direction_mₑ": {"along b": 2.0, "at 7° from a": 42, "at 4° from the normal to the ab plane": "over 50"}, "electron_density_of_states_mass_mₑ": 7.8, "effective_density_of_conduction_states_at_300_K_per_cm3": 5.4e+20, "conduction_bottom_at": "Γ", "distance_to_the_next_conduction_band_eV": 0.01, "hole_mass_mₑ": 14, "hole_masses_by_direction_mₑ": {"at 23° from [110]": 6.4, "at 17° from [1−10]": 17, "normal to the ab plane": "over 50"}, "hole_density_of_states_mass_mₑ": 9.3, "effective_density_of_valence_states_at_300_K_per_cm3": 7.1e+20, "valence_top_at": "Γ", "distance_to_the_next_valence_band_eV": 0.49}, "structure": {"cell": {"a": 7.105, "b": 7.825, "c": 10.283, "alpha": 98.18, "beta": 99.26, "gamma": 94.74}, "sites": [["N", "2i", 0.1832, 0.2521, 0.171], ["N", "2i", 0.2633, 0.1542, 0.9216], ["H", "2i", 0.0111, 0.3955, 0.3696], ["H", "2i", 0.0362, 0.2512, 0.1551], ["H", "2i", 0.0435, 0.3154, 0.9259], ["H", "2i", 0.1309, 0.9719, 0.5926], ["H", "2i", 0.2053, 0.4047, 0.5034], ["H", "2i", 0.1944, 0.0919, 0.8299], ["H", "2i", 0.2071, 0.5142, 0.1331], ["H", "2i", 0.2265, 0.5345, 0.3783], ["H", "2i", 0.2616, 0.4174, 0.8955], ["H", "2i", 0.4067, 0.1673, 0.918], ["H", "2i", 0.4163, 0.4072, 0.1293], ["H", "2i", 0.3926, 0.1829, 0.6285], ["H", "2i", 0.4162, 0.7884, 0.2753], ["H", "2i", 0.4677, 0.8131, 0.7125], ["H", "2i", 0.4736, 0.5868, 0.6627], ["H", "2i", 0.4831, 0.7305, 0.5454], ["Pd", "2i", 0.2268, 0.0201, 0.0693], ["C", "2i", 0.1673, 0.4085, 0.3966], ["C", "2i", 0.1994, 0.3286, 0.9537], ["C", "2i", 0.2522, 0.2624, 0.3183], ["C", "2i", 0.2606, 0.3907, 0.1021], ["C", "2i", 0.4708, 0.2837, 0.3507], ["P", "2i", 0.1611, 0.0479, 0.3517], ["O", "2i", 0.0632, 0.9501, 0.671], ["O", "2i", 0.2083, 0.9138, 0.2405], ["O", "2i", 0.2404, 0.0214, 0.4909], ["O", "2i", 0.4648, 0.2636, 0.7042], ["Cl", "2i", 0.2759, 0.7611, 0.9466]], "relaxed_in": "r²SCAN+rVV10", "starting_structure": "a measured one from the Crystallography Open Database"}, "ground_state": {"method": "r²SCAN+rVV10", "program": "dft", "energy_above_hull_meV_per_atom": 131, "magnetic_order": "none"}, "notes_on_the_results": {"notes": ["Electrons, whose edge lies at Γ: 2.01 mₑ along b, 42.1 at 7° from a and 150 at 4° from the normal to the ab plane, with a harmonic mean of 5.69. Their density-of-states mass, with all bands and valleys, is 7.77 mₑ. At the edge's own wavevector, the next band lies 0.06 eV higher. Among the states within 0.1 eV of the edge, that vertical distance falls to about 0.01 eV.", "Holes, whose edge lies at Γ: 6.38 mₑ at 23° from [110], 17.2 at 17° from [1−10] and 2100 normal to the ab plane, with a harmonic mean of 13.9. Their density-of-states mass, with all bands and valleys, is 9.25 mₑ. At the edge's own wavevector, the next band lies 0.70 eV lower. Among the states within 0.1 eV of the edge, that vertical distance falls to about 0.49 eV."], "on_the_method": {"known_error": "We have no test on crystals of molecules or on bands as narrow as its electrons' and holes', whose masses depend strongly on the functional, and whose real carriers often hop as small polarons."}}, "run_times": {"this_property": ["r²SCAN+rVV10 single point with band energies, 4 runs (60 atoms, 18 k-points): from 25 s (bands at 58 k-points) to 47 s (bands at 320 k-points) on 16 vCPUs, summing to 2.3 min.", "BoltzTraP2, band interpolation and Boltzmann transport (60 atoms, 3 bands, 325 irreducible k-points): 3 s on 4 vCPUs (AMD EPYC).", "Together these used 37 vCPU-minutes."]}}